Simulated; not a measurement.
{"formula": "Sc6BiP2Se3", "space_group": "C2/m", "property": "optical response and colour of a metal", "method": {"name": "r²SCAN", "program": "dft", "known_error": "In our tests on 21 metals, its reflectance near 633 nm missed the measured one by 4 percentage points in the median, but by 19 to 28 in copper, TiN and AuAl₂, and in an earlier test by 38 in VN."}, "notes": ["The spectrum is that of independent particles, without local fields or spin–orbit coupling. The free electrons' damping isn't calculated, but taken as 0.1 eV. The transitions between bands are smeared by 0.1 eV, and their lifetimes, which would smooth peaks and dips, are left out.", "A reflectance is a flat surface's at normal incidence, and the colour is that of its mirror reflection in daylight. They and ε are means over polarisations. The film is free-standing and has that mean ε, and the sunlight is AM1.5G. The sphere is far smaller than the wavelength, and a value for a range is a mean over photon energy. The dip is the lowest clear local minimum from 390 to 750 nm, and its place is only rough.", "The lowest plasmon is taken as the first energy at which ε₁ rises through zero with an ε₂ under 2, or under 5 if that zero is sharp. The strongest peak of energy loss can lie far higher. Over 8 eV ε₁ often grazes zero, so the plasmon can be many eV wide, and another zero could have counted. Its energy hasn't been tested against measurement."], "values": {"unscreened_plasma_energy_of_free_electrons_eV": 2.77, "least_unscreened_plasma_energy_over_polarisations_eV": 2.0, "polarisation_of_plasmon_and_onset": "in the direction in which the crystal conducts best", "lowest_plasmon_eV": 17.56, "interband_onset_eV": null, "reflectance_percent": {"450 nm": 33, "550 nm": 32, "633 nm": 31, "650 nm": 31}, "permittivity_at_633_nm": {"ε1": 4.9, "ε2": 7.7}, "dip_in_reflectance": {"wavelength_nm": 580, "reflectance_percent": 31}, "interband_ε2": {"0.5 eV": 16, "0.75 eV": 33, "1 eV": 12, "1.25 eV": 7.7, "1.5 eV": 8.3, "2 eV": 7.5, "3 eV": 8.1, "5 eV": 9.3}, "colour_CIELAB": {"L*": 63, "a*": -1, "b*": -2, "C*": 2}, "sunlight_absorbed_by_an_opaque_piece_percent": 59, "daylight_through_a_10_nm_film_percent": 47, "width_of_hyperbolic_range_eV": 0.09, "absorption_of_a_small_sphere_in_water_um2_per_um3": {"400 to 700 nm": 14, "700 to 1350 nm": 12}, "mean_interband_ε2_from_800_to_2500_nm": 17}, "structure": {"cell": {"a": 17.024, "b": 3.868, "c": 7.874, "beta": 103.23}, "sites": [["Sc", "4i", 0.1747, 0, 0.5727], ["Sc", "4i", 0.1755, 0, 0.1164], ["Sc", "4i", 0.4883, 0, 0.7279], ["Bi", "2a", 0, 0, 0], ["P", "4i", 0.3313, 0, 0.6607], ["Se", "2c", 0, 0, 0.5], ["Se", "4i", 0.3371, 0, 0.1655]], "relaxed_in": "r²SCAN", "starting_structure": "a calculated one from the Alexandria database"}, "ground_state": {"method": "r²SCAN", "program": "dft", "energy_above_hull_meV_per_atom": 55, "magnetic_order": "none"}, "notes_on_the_results": {"notes": ["The free electrons' plasma energy is 2.77 eV (3.5 along b, 2.7 along a and 2.0 perpendicular to the ab plane). The plasmon is given for light polarised in the direction in which the crystal conducts best. That polarisation's ε₁ first rises through zero at 1.44 eV, but with an ε₂ of 6.3 that is too damped to count as a plasmon. The lowest zero that is sharp, or has little loss, is the plasmon at 17.56 eV.", "Up to 8 eV, the mean ε₂ of the transitions between bands has local peaks of 40 at 0.7 eV and 9.9 at 4.8 eV. For light polarised in the direction in which the crystal conducts best, the ε₂ of the transitions between bands is already over 1 at 0.3 eV, the lowest energy that is looked at, so no onset is given. A clear window, in which it stays under 1 just above the plasmon, is looked for only where the plasmon lies under 5 eV.", "At 633 nm, by axis, ε is 3.6 + 10i at 7° from c, 4.5 + 5.6i along b and 6.7 + 7.4i nearly perpendicular to the bc plane. Depending on the polarisation, the reflectance runs from 26 to 37%, a contrast of 11 points.", "Between 0.5 and 5 eV, a small sphere of it in water absorbs with its most prominent peak at 1.28 eV, where its cross-section for each volume is 16 μm² per μm³ and ε is −2.8 + 6.4i for the polarisation that absorbs most. By 5 eV that cross-section has risen further, to 46. The sphere's plasmon needs ε₁ near −3.5 and a small ε₂.", "From 0.44 eV to 0.53 eV the crystal is hyperbolic: ε₁ is negative for one polarisation and positive for another, and in both larger in size than ε₂. The loss matters least at 0.48 eV, where ε is −54 + 18i along b and 29 + 23i at 40° from c. Its lower end is set by the positive ε₁, and just beyond it ε is 16 + 17i at 33° from c. Its upper end is set by the positive ε₁, and just beyond it ε is 37 + 39i at 40° from c."]}, "run_times": {"this_property": ["r²SCAN single point with independent-particle optics (12 atoms, 270 k-points, 172 bands, k·p interpolation between the k-points): 63 s on 16 vCPUs (AMD EPYC)."]}}